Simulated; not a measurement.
{"material": "amorphous Nb₆₇Ti₂₀Pb₁₃ oxide", "nominal_atomic_percent": {"Nb": 20.9, "O": 68.8, "Pb": 4.06, "Ti": 6.24}, "how_its_cells_were_made": "The learned potential PET-MAD-S 1.6 cooled 6 melts of about 99 atoms (starting temperature 3300 to 3900 K) at 72 to 87 K/ps, with its pressure corrected to DFT's, to 45% of their starting temperature, and then to 300 K in a few ps. VASP, in r²SCAN+rVV10 without spin, then relaxed each glass's atoms and volume at 0 K. Springs kept the hot anions from pairing. So fast a quench leaves more disorder than a real glass has, and the composition may really crystallise or unmix.", "cell": "Number 5 of 6. One cell's values scatter about the glass's.", "atoms_in_the_cell": {"Nb": 20, "O": 68, "Pb": 4, "Ti": 7}, "structure": {"method": "A learned potential's quench, last relaxed in r²SCAN+rVV10 by our DFT code.", "cubic_cell_side_angstrom": 11.226, "positions_angstrom": {"Nb": [[10.51, 0.29, 6.3], [1.16, 3.1, 7.0], [1.23, 1.65, 3.99], [8.85, 2.47, 8.34], [7.62, 10.07, 0.13], [0.53, 9.14, 8.05], [6.47, 7.59, 5.57], [1.98, 9.43, 2.55], [8.84, 2.54, 4.02], [10.44, 5.76, 8.8], [7.22, 11.15, 6.05], [5.49, 4.78, 10.8], [6.05, 0.61, 9.43], [2.91, 9.82, 10.07], [8.96, 6.37, 0.78], [8.51, 5.12, 5.72], [2.36, 6.43, 9.0], [2.87, 2.5, 10.24], [5.24, 10.06, 3.18], [0.25, 0.61, 10.03]], "O": [[8.28, 7.04, 5.12], [5.43, 3.4, 1.04], [7.01, 9.24, 6.47], [9.95, 4.21, 4.78], [5.23, 3.31, 3.45], [0.65, 9.68, 10.13], [0.79, 5.81, 9.93], [5.77, 7.15, 7.43], [4.5, 4.05, 6.14], [8.77, 0.77, 7.24], [6.13, 0.5, 7.47], [9.77, 1.47, 9.75], [3.63, 5.52, 8.02], [4.57, 1.79, 9.72], [7.23, 2.19, 9.17], [4.59, 7.27, 5.02], [3.14, 2.06, 3.64], [4.56, 8.2, 2.28], [9.72, 4.01, 9.07], [11.12, 11.07, 8.21], [7.3, 8.0, 11.11], [0.05, 9.69, 6.27], [5.17, 6.48, 0.06], [5.89, 10.99, 4.7], [3.5, 10.02, 3.75], [2.38, 9.7, 8.25], [6.34, 9.52, 1.52], [9.03, 10.58, 5.34], [8.96, 10.1, 1.55], [0.66, 4.77, 7.58], [3.16, 5.13, 3.62], [9.49, 5.9, 7.12], [1.16, 1.04, 5.87], [7.88, 7.14, 2.18], [1.78, 3.47, 5.21], [10.71, 2.23, 7.26], [10.37, 1.43, 4.59], [1.35, 0.06, 3.15], [0.18, 9.24, 2.3], [6.56, 5.51, 5.85], [9.29, 9.73, 10.37], [7.74, 4.27, 3.79], [2.6, 9.69, 0.84], [8.63, 2.13, 2.3], [8.2, 3.6, 6.82], [3.04, 7.8, 10.02], [0.43, 2.91, 2.79], [3.62, 4.31, 10.44], [0.91, 2.48, 10.31], [2.2, 7.66, 3.24], [6.9, 0.58, 11.2], [11.08, 0.24, 0.56], [5.56, 5.97, 2.68], [10.47, 7.85, 8.54], [2.26, 0.49, 10.0], [6.09, 4.79, 9.0], [9.07, 6.15, 10.08], [6.55, 8.68, 3.95], [7.61, 1.59, 4.94], [10.23, 7.71, 0.72], [5.1, 0.5, 2.17], [3.06, 2.18, 0.87], [7.25, 4.98, 0.73], [4.6, 10.44, 10.0], [7.01, 10.13, 9.4], [2.46, 2.66, 8.19], [10.02, 5.13, 1.63], [1.59, 7.42, 7.69]], "Pb": [[9.14, 8.85, 3.64], [7.79, 8.08, 8.74], [10.2, 2.88, 0.75], [0.46, 5.1, 3.44]], "Ti": [[4.39, 2.12, 2.13], [3.87, 6.85, 3.46], [3.72, 3.71, 4.61], [10.5, 9.57, 0.52], [6.45, 4.43, 2.46], [6.18, 7.56, 1.41], [5.34, 5.33, 7.37]]}}, "density": {"method": "The volume that VASP's r²SCAN+rVV10 gave after the learned potential's quench.", "known_error": "It was 4% from the measured density (root mean square) in 45 oxide glasses and dense films.", "g_per_cm3": 4.82}, "thermal_conductivity": {"method": "Calculated by the harmonic theory of Allen and Feldman, in r²SCAN+rVV10 without spin, by our plane-wave PAW DFT code. That relaxed the cell's atoms again at its volume, to 0.003 eV/Å, and found its force constants by perturbation theory, at 500 eV and Γ. They were interpolated to 4×4×4 wavevectors, with the long-ranged forces of the Born charges. A mode's diffusivity sums its couplings to the others by the heat flux, and we gave that sum's delta function a Gaussian's standard deviation of 1.1 meV, which is four spacings of the lower half of the modes. The modes have Bose–Einstein statistics, and the structure is frozen at every temperature. Anharmonicity, the long free paths of sound waves, any electrons' heat and a film's interfaces are left out.", "known_error": "It usually reads low, and it failed its check on films. For about 55 bulk oxide glasses at room temperature, it gave a median 0.8 of the measured value, and 0.65 to 1.1 for eight in ten. About a quarter of those were measured as diffusivities, which we multiplied by our own heat capacities. For 19 oxide and nitride films the median was 0.8 too, but that range was 0.5 to 1.6, and it predicted the changes between one laboratory's films no better than assuming none. In–Zn and In–Ga–Zn oxides read 0.45 to 0.75, and no oxide of Hf or Zr could be checked. Other temperatures are nearly unchecked, and the cold values can be much lower still, as Si₃N₄'s was at 100 K.", "cautions": ["Some of these results are doubtful; see the notes after them."], "at_300_k_w_per_m_k": 0.752, "along_x_y_and_z_at_300_k_w_per_m_k": [0.726, 0.83, 0.702], "by_temperature_w_per_m_k": {"100 K": 0.365, "150 K": 0.512, "200 K": 0.619, "250 K": 0.697, "300 K": 0.752, "400 K": 0.824, "500 K": 0.865, "600 K": 0.889}, "notes_on_the_results": {"cautions": ["In this cell, some interpolated modes away from Γ are imaginary, and are left out."]}}, "dielectric_response": {"method": "Perturbation theory in r²SCAN+rVV10 by our DFT code, on a shifted 2×2×2 mesh, with the ions' part from the harmonic modes at Γ. One soft mode can dominate that part in a cell.", "known_error": "These weren't themselves checked against measurements. In 356 oxide cells both constants were a median 2% above those of a method in VASP, whose static constant erred by about 25% against measured oxides. That one was 1.6 to 1.8 times too high for five of nine films with much La or Zr, and only 0.4 to 0.6 of the four highest measured constants, those of Nb₂O₅, SrTa₂O₆, LaLuO₃ and a bismuth borate.", "electronic_dielectric_constant": 4.83, "static_dielectric_constant": 26.9, "mean_born_charges_e": {"Nb": 6.37, "O": -2.6, "Pb": 3.43, "Ti": 5.09}}, "run_times": ["r²SCAN+rVV10 relaxation, perturbation theory with a field and Allen–Feldman sums in our DFT code (99 atoms): 667 s on 16 vCPUs (AMD EPYC)."]}